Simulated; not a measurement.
{"formula": "Ca2PdN", "space_group": "Cmcm", "property": "Bader charges", "method": {"name": "r²SCAN, with Bader's analysis of the density", "program": "our DFT code", "known_error": "In our tests on over 100 crystals, our DFT code's and VASP's mean charges of an element differed by 0.01 e in the median, and by about 0.3 e at most, in perchlorates, where our DFT code's match a calculation with all the electrons."}, "notes": ["A Bader charge is not an oxidation state: in a salt it's usually smaller, and in an alloy it also counts how the atoms share the space.", "Our own script averages the atoms' charges, and gives any maximum of the density on a bond between two like atoms of a non-metal or metalloid to those atoms.", "Electrons between the atoms, as in an electride, count as an atom's unless the density has a maximum there."], "values": {"mean_charges_e": {"Ca": 1.39, "Pd": -0.82, "N": -1.95}, "mean_basin_volumes_Å3": {"Ca": 13.6, "Pd": 28.5, "N": 20.0}}, "structure": {"cell": {"a": 3.512, "b": 17.788, "c": 4.846}, "sites": [["Ca", "4c", 0, 0.1009, 0.25], ["Ca", "4c", 0, 0.2852, 0.25], ["Pd", "4c", 0, 0.4658, 0.25], ["N", "4c", 0, 0.6917, 0.25]], "relaxed_in": "r²SCAN", "starting_structure": "a calculated one from the Alexandria database"}, "ground_state": {"method": "r²SCAN", "program": "our DFT code", "energy_above_hull_meV_per_atom": 117, "magnetic_order": "none"}, "run_times": {"this_property": ["Our DFT code, r²SCAN single point with Bader charges (8 atoms, 560 k-points): 38 s on 4 vCPUs (Intel Xeon)."]}}